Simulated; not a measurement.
{"formula": "CaMg2Cu2Si2", "space_group": "R-3m", "property": "relaxed structure and formation energy", "method": {"name": "r²SCAN", "program": "dft", "known_error": "On alloys and other crystals with few anions or none in our tests, it missed measured formation enthalpies by 0.05 eV per atom and volumes by 1.5% on average. Its competing phases and elements may have used any of our builds. Put on one zero, their energies agreed within 0.13 meV per atom in nine of ten, but about one magnetic run in fifty ended in another state."}, "notes": ["A learned potential took the relaxation's first steps, and DFT finished it. No distortion of lower symmetry was looked for, except any that an order of spins or orbitals brings, so the crystal may be unstable against one.", "The hull is built from a list of measured and predicted phases of these elements, in the same method. Most of those were relaxed by a learned potential and then loosely by DFT, which in a few left the potential's cell as it was.", "In our tests the cohesive energies of 22 transition metals missed by 0.4 eV per atom on average, and a compound carries its elements' errors in proportion.", "The states at the Fermi level are averaged over about 0.1 eV.", "The formation energy is relative to fcc Ca, hcp Mg, fcc Cu and diamond Si.", "Our list of phases has no other structure of this formula, so none was compared."], "values": {"formation_energy_eV_per_atom": -0.334, "energy_above_hull_meV_per_atom": 31, "cohesive_energy_eV_per_atom": 3.57, "band_gap_eV": 0.0, "states_at_fermi_level_per_eV_per_atom": 0.21, "unenhanced_sommerfeld_coefficient_mJ_per_K2_per_mol_of_atoms": 0.49, "density_g_per_cm3": 3.6, "volume_Å3_per_atom": 17.94, "magnetic_order": "none", "dimensions_of_bonding": 3, "is_polar": false, "nearest_neighbours_Å": {"Cu–Si": 2.41, "Mg–Cu": 2.69, "Ca–Si": 3.18}, "neighbours": {"Ca": "6 Si at 3.18 Å, 6 Cu at 3.22 Å and 2 Mg at 3.33 Å", "Mg": "3 Cu at 2.69 Å, 4 Si (3 at 2.72 and 1 at 2.92 Å), 3 Mg at 2.93 Å and 1 Ca at 3.33 Å", "Cu": "3 Si at 2.41 Å, 3 Mg at 2.69 Å and 3 Ca at 3.22 Å", "Si": "3 Cu at 2.41 Å, 4 Mg (3 at 2.72 and 1 at 2.92 Å) and 3 Ca at 3.18 Å"}, "lowest_mixture_of_other_formulas": [{"formula": "Mg2Cu3Si", "space_group": "P6_3/mmc", "share_of_atoms": 0.5, "formation_energy_eV_per_atom": -0.241, "structure_is_from": "the Materials Project"}, {"formula": "Ca2CuSi3", "space_group": "Fmmm", "share_of_atoms": 0.214, "formation_energy_eV_per_atom": -0.568, "structure_is_by_analogy": true}, {"formula": "CaMgSi", "space_group": "Pnma", "share_of_atoms": 0.214, "formation_energy_eV_per_atom": -0.503, "structure_is_from": "the Materials Project"}, {"formula": "Mg2Si", "space_group": "Fm-3m", "share_of_atoms": 0.071, "formation_energy_eV_per_atom": -0.204, "structure_is_from": "the Materials Project"}], "energy_above_that_mixture_meV_per_atom": 31}, "structure": {"cell": {"a": 4.175, "c": 24.953}, "sites": [["Ca", "3a", 0, 0, 0], ["Mg", "6c", 0, 0, 0.1333], ["Cu", "6c", 0, 0, 0.4189], ["Si", "6c", 0, 0, 0.2505]], "relaxed_in": "r²SCAN", "before_relaxation": {"source": "a calculated one from the Alexandria database", "space_group": "R-3m", "cell": {"a": 4.204, "c": 24.988}, "sites": [["Ca", "3a", 0, 0, 0], ["Mg", "6c", 0, 0, 0.1339], ["Cu", "6c", 0, 0, 0.4185], ["Si", "6c", 0, 0, 0.251]]}}, "notes_on_the_results": {"notes": ["No moments survive from a start with parallel spins.", "Its electrons could fill whole bands, but these overlap the next by at least 1.29 eV."]}, "run_times": {"relaxation_and_ground_state": ["The learned potential PET-MAD, first guess at the structure, which DFT may not use (7 atoms): 15 s on 4 vCPUs (AMD EPYC).", "r²SCAN single point, 4 runs (7 atoms): from 8 s (338 k-points, light settings) to 12 s (338 k-points, spin-polarised, light settings) on 4 vCPUs (AMD EPYC), summing to 43 s.", "r²SCAN relaxation (7 atoms, 392 k-points, 6 steps): 17 s on 4 vCPUs (AMD EPYC).", "r²SCAN relaxation (7 atoms, 722 k-points, 3 steps): 7 s on 16 vCPUs (AMD EPYC).", "r²SCAN single point with band energies (7 atoms, 432 k-points, bands at 213 k-points): 8 s on 16 vCPUs (AMD EPYC).", "Together these used 9.0 vCPU-minutes."]}}